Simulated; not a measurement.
{"material": "amorphous SiO₂/largely crystalline HfO₂ with an oxide layer of 75% Y and 25% Li", "family": "dipole layers between amorphous silica and largely crystalline hafnia", "design": {"dopant": "Li", "codopant": "Y", "share": 75}, "added_cations_1e14_per_cm2": {"Li": 1.81, "Y": 5.44}, "method": "Learned potentials made this structure. NEP89 quenched the two films, and PET-MAD relaxed them, and then, with every mass set to 25 u, melted the middle of the stack at 5000 K, held it at 3200 K for 4.5 ps, cooled it to 1400 K in 9 ps and then to 100 K, and relaxed it. r²SCAN at 500 eV (PAW, Γ point, dipole correction) then relaxed it for up to 12 steps, towards 0.12 eV/Å. Atoms tagged 0 stayed where the potentials put them, and those tagged 2 moved as one body. The undoped stacks' and crystalline oxides' values were calculated beforehand in the DFT code, with the same PAW files. A threshold shift is the vacuum step of a blank, which is the same stack with a layer of HfO₂, less this stack's.", "check_against_measurements": "This method missed its check: for six elements, differences between mean shifts were 0.32 V off, where 0.25 was allowed and predicting no change gives 0.44. That supports a large change's direction, and not its size. The other quantities are unchecked. No measured shift was compared for Li. Measured with Y alone, in other stacks: −0.14 V for 0.1 nm of its oxide, and −0.22 V for 0.7 nm (Zheng et al., IEEE Transactions on Electron Devices, 2022).", "limits": "There is no silicon channel, gate metal or fixed charge, and the layer was put at the interface by hand. The potentials have no explicit long-range electrostatics. PET-MAD's energies favour large dipoles more than r²SCAN's do, so it probably exaggerates differences between layers. The slab's free faces can set its gap. The melt's height is fixed by an assumed volume for each oxide, which the added thickness mostly repeats.", "note": "This is one small glass. Its step scatters from glass to glass by 0.6 to 1.2 V, depending on the layer, so only the mean of many is a prediction. A state's shares are as the DFT code divides it among the atoms, and another division would give other shares.", "zero_of_the_shifts": "The blank only adds HfO₂ to HfO₂, which should shift nothing, yet its vacuum step lies 0.26 ± 0.05 V from that of the stack with no layer, for an unknown cause. So the zero of these shifts is unsure by about that much, and those from the blank were mostly more negative than the measured ones.", "threshold_shift_of_all_cells_V": {"mean": -0.529, "standard_error": 0.073, "cells": 128, "mean_from_the_stack_with_no_layer": -0.265}, "r2SCAN": {"vacuum_step_hafnia_less_silica_eV": -0.127, "slab_gap_eV": 4.04, "highest_filled_state_shares": {"O": 0.94, "Si": 0.0, "Hf": 0.04, "Y": 0.02, "Li": 0.0}, "lowest_empty_state_shares": {"O": 0.51, "Si": 0.09, "Hf": 0.05, "Y": 0.33, "Li": 0.02}, "threshold_shift_V": -1.256, "largest_force_left_eV_per_angstrom": 0.701, "dopants": {"Li": {"effective_coordination_number": 2.52, "oxygen_bond_angstrom": 1.963, "share_of_its_oxygens_on_Si": 0.5, "share_of_its_oxygens_on_Hf": 0.67}, "Y": {"effective_coordination_number": 5.26, "oxygen_bond_angstrom": 2.248, "share_of_its_oxygens_on_Si": 0.28, "share_of_its_oxygens_on_Hf": 0.79}}, "Si_O_Si_bridges": 44, "oxygens_on_one_Si": 8, "O_O_bonds": 0}, "structure_from_the_learned_potentials": {"cell_angstrom": [10.5, 10.5, 29.0], "elements": "O O O O O O O O Si O Si O O O Si O Si O O Si O Si O O Si Si Si O O O Si O O O Si O Si O O O Si O O O O O O O O Si Si Si Si O Si O O O O Si O O Si O Si O Si O O O Si Si Hf O O Hf Hf O O O O Hf O O O O O Hf O Hf O O O O Hf O O Hf O Hf O Hf O O O O O O Hf O O O O Hf Hf Hf O Hf O O Hf O O O Hf O Hf O O O Hf Hf O O Hf O Hf O O O Hf O Hf O O Y Li O Y O Y Li O O O Y Y Y O O O O", "tags": "001010101101101100101000000111100101010101101000101000101111001110101011212122221212212111121121211212122211222212112122112122122122112111121211111111111111111111", "positions_angstrom": [[5.346, 7.885, 5.672], [6.791, 5.822, 6.072], [6.041, 7.798, 10.365], [0.037, 2.566, 6.888], [5.937, 5.912, 12.248], [3.437, 4.273, 8.307], [8.542, 5.387, 12.558], [1.665, 0.792, 5.92], [1.531, 10.277, 12.351], [7.063, 1.922, 10.258], [1.586, 2.216, 6.682], [7.325, 4.986, 10.163], [1.828, 9.051, 11.332], [2.336, 8.826, 7.418], [8.266, 1.079, 9.543], [3.796, 3.228, 12.899], [7.77, 0.373, 6.52], [4.191, 5.452, 6.048], [6.724, 3.497, 12.349], [1.474, 7.513, 7.894], [3.925, 2.399, 10.277], [8.383, 5.905, 6.342], [7.542, 0.557, 8.116], [5.347, 9.317, 7.868], [9.937, 8.491, 6.132], [5.214, 8.133, 8.983], [2.143, 9.734, 6.057], [10.337, 3.464, 12.095], [5.502, 8.379, 13.037], [3.836, 8.711, 9.633], [9.05, 10.449, 12.035], [5.153, 6.782, 8.067], [8.458, 3.424, 8.207], [5.346, 1.276, 12.188], [2.932, 2.97, 9.122], [2.717, 0.881, 12.214], [5.375, 6.476, 6.47], [8.97, 9.214, 13.04], [8.534, 5.994, 7.967], [3.678, 7.076, 11.522], [9.028, 3.075, 6.709], [8.03, 1.164, 12.586], [9.9, 4.67, 9.883], [8.937, 9.77, 6.221], [0.255, 5.62, 13.813], [9.098, 7.178, 5.595], [3.725, 9.862, 5.616], [1.899, 6.135, 7.115], [9.658, 1.978, 9.862], [8.52, 4.809, 9.077], [5.278, 7.424, 11.796], [2.922, 4.879, 6.876], [5.168, 9.394, 6.24], [10.449, 7.977, 7.586], [1.787, 9.5, 15.396], [0.84, 8.941, 5.353], [8.561, 10.252, 10.47], [0.107, 0.475, 12.006], [3.384, 9.619, 15.428], [0.017, 3.264, 10.476], [6.382, 10.398, 5.806], [2.355, 1.893, 8.068], [2.722, 7.994, 10.531], [1.566, 3.28, 10.029], [6.793, 1.914, 11.848], [8.192, 1.866, 6.012], [3.872, 1.985, 11.891], [2.261, 3.598, 6.084], [1.74, 7.225, 9.481], [8.988, 4.465, 5.857], [9.765, 4.429, 13.306], [7.199, 4.952, 11.767], [3.938, 2.381, 23.222], [9.504, 9.33, 17.67], [2.649, 4.134, 23.592], [5.454, 7.66, 18.337], [1.272, 4.133, 22.122], [0.15, 9.384, 21.826], [7.93, 5.876, 21.632], [7.924, 9.378, 21.631], [4.276, 2.189, 17.913], [3.934, 9.381, 23.223], [1.024, 8.054, 15.858], [5.403, 5.882, 21.824], [5.088, 7.631, 23.643], [6.799, 4.082, 19.959], [2.676, 9.382, 21.64], [1.522, 5.896, 15.412], [6.844, 5.954, 18.084], [7.591, 6.16, 16.188], [3.964, 4.116, 19.72], [7.894, 7.63, 23.584], [6.793, 0.689, 20.007], [1.564, 2.191, 17.962], [1.271, 7.634, 22.124], [9.325, 7.59, 19.592], [2.643, 0.632, 23.594], [2.933, 9.374, 19.578], [1.473, 7.566, 19.928], [3.94, 5.881, 23.22], [9.307, 0.614, 19.595], [6.523, 4.133, 22.117], [6.858, 2.238, 17.868], [10.335, 7.634, 23.647], [5.09, 4.132, 23.645], [2.646, 7.634, 23.596], [9.441, 2.183, 17.508], [1.511, 4.171, 19.885], [9.183, 9.381, 23.215], [2.68, 5.885, 21.639], [0.152, 2.384, 21.826], [5.399, 9.384, 21.827], [3.316, 5.863, 14.75], [9.185, 2.382, 23.216], [5.456, 0.606, 18.47], [0.327, 0.57, 18.184], [5.086, 0.633, 23.647], [2.893, 2.376, 19.51], [7.893, 0.634, 23.58], [10.333, 0.632, 23.644], [0.319, 7.697, 18.171], [6.788, 9.447, 18.077], [7.896, 4.135, 23.593], [6.782, 7.642, 19.974], [6.516, 0.633, 22.115], [7.927, 2.39, 21.632], [8.184, 9.355, 19.466], [0.155, 5.884, 21.831], [10.337, 4.131, 23.646], [1.499, 0.623, 19.972], [1.27, 0.633, 22.122], [9.184, 5.88, 23.218], [1.536, 9.362, 18.133], [1.53, 6.078, 17.74], [6.519, 7.633, 22.114], [4.015, 7.639, 19.827], [2.881, 5.871, 19.465], [4.052, 0.62, 19.911], [4.34, 9.42, 18.006], [2.678, 2.379, 21.64], [8.208, 5.83, 19.548], [5.4, 2.384, 21.826], [8.168, 2.369, 19.456], [9.254, 4.104, 19.509], [9.313, 6.006, 17.459], [0.326, 4.083, 17.951], [1.662, 2.226, 16.022], [6.046, 7.509, 16.219], [5.438, 4.11, 18.164], [6.51, 4.442, 15.634], [7.933, 2.333, 15.865], [9.169, 7.251, 13.265], [0.806, 0.219, 16.007], [8.543, 7.412, 15.041], [4.261, 6.004, 17.945], [5.492, 9.223, 15.019], [4.833, 4.697, 13.994], [9.179, 9.429, 15.323], [7.351, 0.209, 15.401], [1.24, 4.067, 15.939], [9.092, 3.582, 14.488], [1.36, 9.595, 13.801]]}, "structure_after_r2SCAN": {"cell_angstrom": [10.5, 10.5, 29.0], "elements": "O O O O O O O O Si O Si O O O Si O Si O O Si O Si O O Si Si Si O O O Si O O O Si O Si O O O Si O O O O O O O O Si Si Si Si O Si O O O O Si O O Si O Si O Si O O O Si Si Hf O O Hf Hf O O O O Hf O O O O O Hf O Hf O O O O Hf O O Hf O Hf O Hf O O O O O O Hf O O O O Hf Hf Hf O Hf O O Hf O O O Hf O Hf O O O Hf Hf O O Hf O Hf O O O Hf O Hf O O Y Li O Y O Y Li O O O Y Y Y O O O O", "tags": "001010101101101100101000000111100101010101101000101000101111001110101011212122221212212111121121211212122211222212112122112122122122112111121211111111111111111111", "positions_angstrom": [[5.346, 7.885, 5.672], [6.791, 5.822, 6.072], [6.04, 7.74, 10.313], [0.037, 2.566, 6.888], [5.848, 5.899, 12.145], [3.437, 4.273, 8.307], [8.501, 5.426, 12.351], [1.665, 0.792, 5.92], [1.477, 10.23, 12.142], [7.11, 1.956, 10.258], [1.586, 2.216, 6.682], [7.255, 4.96, 10.065], [1.681, 9.267, 10.843], [2.336, 8.826, 7.418], [8.269, 1.067, 9.545], [3.797, 3.163, 12.89], [7.77, 0.373, 6.52], [4.191, 5.452, 6.048], [6.672, 3.529, 12.288], [1.474, 7.513, 7.894], [3.909, 2.376, 10.265], [8.383, 5.905, 6.342], [7.542, 0.557, 8.116], [5.347, 9.317, 7.868], [9.937, 8.491, 6.132], [5.214, 8.133, 8.983], [2.143, 9.734, 6.057], [10.188, 3.354, 12.041], [5.48, 8.463, 12.816], [3.838, 8.72, 9.575], [8.998, 10.502, 12.122], [5.153, 6.782, 8.067], [8.458, 3.424, 8.207], [5.341, 1.24, 12.118], [2.932, 2.97, 9.122], [2.677, 0.839, 12.184], [5.375, 6.476, 6.47], [8.858, 9.292, 13.126], [8.534, 5.994, 7.967], [3.575, 7.153, 11.476], [9.028, 3.075, 6.709], [7.992, 1.268, 12.687], [9.892, 4.644, 9.881], [8.937, 9.77, 6.221], [0.383, 5.66, 13.328], [9.098, 7.178, 5.595], [3.725, 9.862, 5.616], [1.899, 6.135, 7.115], [9.695, 1.92, 9.766], [8.52, 4.809, 9.077], [5.202, 7.405, 11.707], [2.922, 4.879, 6.876], [5.168, 9.394, 6.24], [10.449, 7.977, 7.586], [1.62, 9.176, 14.949], [0.84, 8.941, 5.353], [8.503, 10.296, 10.558], [0.051, 0.524, 12.057], [3.16, 9.609, 15.071], [-0.002, 3.213, 10.432], [6.382, 10.398, 5.806], [2.355, 1.893, 8.068], [2.676, 8.048, 10.435], [1.552, 3.266, 10.022], [6.755, 1.943, 11.826], [8.192, 1.866, 6.012], [3.851, 1.937, 11.873], [2.261, 3.598, 6.084], [1.752, 7.142, 9.445], [8.988, 4.465, 5.857], [9.75, 4.542, 13.081], [7.117, 4.977, 11.662], [4.208, 1.914, 22.587], [9.782, 8.893, 17.289], [2.919, 3.667, 22.957], [5.764, 7.11, 17.663], [1.542, 3.666, 21.487], [0.42, 8.916, 21.19], [8.2, 5.409, 20.996], [8.195, 8.911, 20.996], [4.55, 1.757, 17.235], [4.205, 8.914, 22.588], [1.113, 7.662, 15.433], [5.673, 5.415, 21.189], [5.359, 7.164, 23.008], [7.102, 3.647, 19.364], [2.946, 8.914, 21.004], [1.681, 5.674, 14.961], [7.16, 5.476, 17.456], [7.978, 5.594, 15.587], [4.225, 3.64, 19.14], [8.164, 7.163, 22.948], [7.043, 0.148, 19.301], [1.827, 1.749, 17.29], [1.542, 7.167, 21.489], [9.604, 7.109, 19.08], [2.914, 0.164, 22.959], [3.249, 8.932, 18.922], [1.776, 7.121, 19.329], [4.21, 5.414, 22.585], [9.58, 0.213, 19.051], [6.794, 3.666, 21.482], [7.129, 1.868, 17.334], [10.605, 7.167, 23.012], [5.361, 3.665, 23.01], [2.916, 7.167, 22.96], [9.621, 1.788, 16.915], [1.781, 3.712, 19.226], [9.453, 8.914, 22.58], [2.95, 5.418, 21.004], [0.423, 1.917, 21.191], [5.669, 8.916, 21.192], [3.431, 6.001, 14.352], [9.455, 1.915, 22.58], [5.82, 0.174, 17.635], [0.552, 0.17, 17.616], [5.356, 0.166, 23.012], [3.179, 1.89, 18.848], [8.163, 0.167, 22.945], [10.603, 0.165, 23.009], [0.584, 7.268, 17.664], [7.222, 8.858, 17.336], [8.166, 3.668, 22.958], [7.049, 7.185, 19.338], [6.786, 0.166, 21.48], [8.197, 1.923, 20.997], [8.453, 8.884, 18.926], [0.426, 5.417, 21.196], [10.608, 3.664, 23.011], [1.802, 0.207, 19.353], [1.54, 0.166, 21.487], [9.455, 5.413, 22.583], [1.8, 8.961, 17.538], [1.795, 5.658, 17.154], [6.789, 7.166, 21.479], [4.302, 7.186, 19.124], [3.146, 5.391, 18.845], [4.368, 0.128, 19.12], [4.702, 8.9, 17.234], [2.948, 1.912, 21.005], [8.506, 5.376, 18.952], [5.67, 1.916, 21.191], [8.463, 1.948, 18.874], [9.566, 3.647, 18.927], [9.631, 5.541, 16.913], [0.585, 3.625, 17.314], [2.163, 1.955, 15.4], [6.214, 6.927, 15.541], [5.715, 3.647, 17.611], [6.512, 3.911, 15.271], [7.948, 1.994, 15.325], [9.575, 7.372, 13.087], [0.532, -0.219, 15.496], [8.784, 7.115, 14.751], [4.517, 5.486, 17.297], [5.15, 8.87, 14.859], [4.896, 4.647, 13.952], [8.661, 9.085, 15.414], [6.782, -0.012, 15.373], [1.527, 3.757, 15.276], [9.045, 4.022, 14.466], [1.375, 9.138, 13.317]]}, "run_times": ["melt and quench of 2 cells with the learned potential PET-MAD, 64 runs (162 atoms): 1,920 to 5,790 s each on 4 vCPUs (AMD EPYC, Intel Xeon).", "r²SCAN relaxation, 128 runs (162 atoms): 92 to 1,271 s each on 16 vCPUs (AMD EPYC, Intel Xeon).", "HSE06 single point, 4 runs (162 atoms): 438 to 804 s each on 16 vCPUs (AMD EPYC, Intel Xeon)."]}